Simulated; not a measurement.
{"formula": "K2LaAtO6", "space_group": "Fm-3m", "property": "spin–orbit splittings at the band edges", "method": {"name": "r²SCAN with spin–orbit coupling", "program": "dft", "known_error": "In our tests on 11 semiconductors with no atom heavier than tellurium, r²SCAN's split-off energies were typically 5% under the measured ones (in Carrier and Wei, arXiv:cond-mat/0403409), while its gaps are usually too narrow, and its spin splittings have had only one test against measurement (Sakano et al., arXiv:1205.3005)."}, "notes": ["The bands, and so the gap, were made self-consistent with spin–orbit coupling, with no atom moved.", "The crystal has an inversion, which with time reversal keeps every level twofold, so no band's spins are split.", "The remaining notes are on the crystal's structure and ground state.", "Nearly all the compounds of At from which the hull is built are copies of like elements' compounds, so a missing competing phase is likelier than usual.", "Spin–orbit coupling, left out unless a result names it, is strong in At. In our r²SCAN tests it raised four astatides' formation energies by 0.2 eV per At atom, lowered KAtF₄'s by as much, and narrowed the astatides' gaps by up to 0.9 eV.", "The gap in r²SCAN is typically 20 to 30% too narrow, by our tests."], "caution": "Some of these results are doubtful; see the notes after them.", "values": {"r²SCAN_gap_without_the_coupling_eV": 1.38, "r²SCAN_gap_with_the_coupling_eV": 1.42, "valence_top_at": "Γ", "conduction_bottom_at": "X", "valence_spin_splitting_meV": 0, "valence_spin_splitting_coefficient_α_eV_Å": 0, "conduction_spin_splitting_meV": 0, "conduction_spin_splitting_coefficient_α_eV_Å": 0}, "structure": {"cell": {"a": 8.691}, "sites": [["K", "8c", 0.25, 0.25, 0.25], ["La", "4a", 0, 0, 0], ["At", "4b", 0.5, 0.5, 0.5], ["O", "24e", 0.2708, 0, 0]], "relaxed_in": "r²SCAN", "starting_structure": "a guess, made by putting other elements into another crystal's structure, with its cell estimated from like compounds, by learned potentials and a fit to DFT's volumes"}, "ground_state": {"method": "r²SCAN", "program": "dft", "energy_above_hull_meV_per_atom": 0, "magnetic_order": "none"}, "notes_on_the_results": {"notes": ["Without the coupling, the valence edge at Γ is a threefold level. With it, the second pair of levels there lies under 1 meV lower than the first, and the third 18 meV lower. The closest fit to one threefold level has a split-off energy of 18 meV. That doesn't count as a value, since without the coupling another level lies 987 meV lower, and the coupling here may be strong enough to mingle the two.", "Without the coupling, the conduction edge isn't a threefold level that lies clear of the other bands, so it gets no split-off energy."]}, "run_times": {"this_property": ["r²SCAN+SOC single point with band energies (10 atoms, 4×4×4 k-mesh, with a search for the band edges over many further k-points): 38 s on 16 vCPUs (Intel Xeon)."]}}